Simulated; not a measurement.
{"formula": "NpH2Br", "space_group": "R-3m", "property": "band gap", "method": {"name": "HSE06, without phonons or spin–orbit coupling", "program": "dft", "known_error": "We have no test on such magnets, and in our tests on four magnetic dioxides of actinides HSE06 missed the measured gap by 0.3 eV on average."}, "notes": ["HSE06's band edges were sought on its k-mesh, at points where the ground state's bands lie at or near their edges, and where its own levels pointed to a narrower gap. So a place that symmetry doesn't fix is usually taken from those bands, and is only rough.", "Spin–orbit coupling, which is left out, splits a partly filled f shell, and may change this gap markedly.", "Coordinates of k are in the reciprocal axes of the conventional cell.", "The remaining notes are on the crystal's structure and ground state.", "A partly filled 5f shell has several states in r²SCAN, and a calculation can end in one that is up to 0.1 eV per atom above the lowest, with another gap and another ranking of the magnetic orders.", "The ground state's moments on neptunium are the spins alone, without the orbital moments that spin–orbit coupling brings. The real moments on neptunium, and their order, may be quite different, or they may vanish.", "r²SCAN puts the filled 5f levels of neptunium too high and the empty ones too low, so the real gap may be much wider than r²SCAN's.", "r²SCAN+rVV10 can choose the wrong magnetic order, or give one to a crystal that really has none."], "caution": "The crystal's structure or ground state is in some doubt; see the notes after the results.", "values": {"band_gap_eV": 2.67, "gap_type": "indirect", "valence_top_at": "zone-boundary point k = (0, 0, 1.5)", "conduction_bottom_at": "near k = (0.33, 0.33, 0)", "least_direct_gap_eV": 2.75, "least_direct_gap_at": "near k = (0.08, 0.08, 0)", "band_gap_with_spin_orbit_eV": null}, "structure": {"cell": {"a": 3.871, "c": 31.203}, "sites": [["Np", "6c", 0, 0, 0.114], ["H", "6c", 0, 0, 0.1878], ["H", "6c", 0, 0, 0.4541], ["Br", "6c", 0, 0, 0.2833]], "relaxed_in": "r²SCAN+rVV10", "starting_structure": "a calculated one, made by putting other elements into a structure from the Materials Project or the Crystallography Open Database and relaxing it with the learned potential PET-OMat"}, "ground_state": {"method": "r²SCAN+rVV10", "program": "dft", "energy_above_hull_meV_per_atom": 4, "band_gap_eV": 1.31, "band_gap_with_spin_orbit_eV": 1.16, "magnetic_order": "antiferromagnetic"}, "notes_on_the_results": {"notes": ["HSE06 with spin–orbit coupling isn't set up here for magnets. The change that the coupling makes in r²SCAN+rVV10 would leave a gap of 2.52 eV, but what it does to this partly filled shell there needn't hold in HSE06.", "The remaining notes are on the crystal's structure and ground state.", "A distortion to a lower symmetry strains the crystal by up to 0.3% and shifts atoms by up to 0.06 Å, which is averaged out in the structure that is given."]}, "run_times": {"this_property": ["HSE06 single point with band energies, 2 runs (8 atoms, 54 k-points, bands at 10 k-points, spin-polarised): 3.1 min each on 16 vCPUs (AMD EPYC).", "PBEsol+U single point, 2 runs (8 atoms, 30 k-points, spin-polarised): 9 to 26 s each on 4 vCPUs (AMD EPYC).", "PBEsol+U search for the lowest filling of the orbitals (8 atoms, 30 k-points, spin-polarised, light settings): 24 s on 4 vCPUs (AMD EPYC).", "Together these used 1.7 vCPU-hours."]}}